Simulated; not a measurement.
{"formula": "AgZrF5", "space_group": "Immm", "property": "band gap", "method": {"name": "HSE06, without phonons or spin–orbit coupling, but for the values that name the coupling", "program": "dft", "known_error": "In our tests on ten ionic halides to which it gave 4 to 6 eV, HSE06 was 1.1 to 2.6 eV narrower than the measured band gap."}, "notes": ["Coordinates of k are in the reciprocal axes of the conventional cell."], "values": {"band_gap_eV": 4.96, "gap_type": "indirect", "valence_top_at": "zone-boundary point k = (0.5, 0, 0.5)", "conduction_bottom_at": "Γ", "least_direct_gap_eV": 5.32, "least_direct_gap_at": "zone-boundary point k = (0, 0.5, 0.5)", "band_gap_with_spin_orbit_eV": 4.9}, "structure": {"cell": {"a": 4.164, "b": 6.968, "c": 8.608}, "sites": [["Ag", "2a", 0, 0, 0], ["Zr", "2c", 0.5, 0.5, 0], ["F", "2d", 0.5, 0, 0.5], ["F", "4h", 0, 0.2859, 0.5], ["F", "4i", 0, 0, 0.2701]], "relaxed_in": "r²SCAN", "starting_structure": "a calculated one from the Alexandria database"}, "ground_state": {"method": "r²SCAN", "program": "dft", "energy_above_hull_meV_per_atom": 90, "band_gap_eV": 3.44, "magnetic_order": "none"}, "notes_on_the_results": {"notes": ["The gap with spin–orbit coupling is HSE06's, less the 0.06 eV that the coupling takes from the gap in r²SCAN on this structure.", "The remaining notes are on the crystal's structure and ground state.", "The crystal's relaxation began in space group C2/c with 14 atoms in the primitive cell, and ended within 0.03 Å of the higher symmetry of space group Immm."]}, "run_times": {"this_property": ["HSE06 single point with band energies (7 atoms, 45 k-points, bands at 6 k-points): 11 s on 16 vCPUs (AMD EPYC).", "r²SCAN+SOC single point with band energies (7 atoms, 80 k-points, with a search for the band edges over many further k-points): 7 s on 16 vCPUs (AMD EPYC).", "Together these used 4.8 vCPU-minutes.", "Of these, the runs added for a study of the band edges with spin–orbit coupling (methods run: r²SCAN+SOC) used 1.9 vCPU-minutes.", "A calculation may also rest on runs that weren't added for it."]}}